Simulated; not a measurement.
{"formula": "EuNi2P4", "space_group": "Fddd", "property": "surface energy and work function", "of": {"face": "(0 0 1)", "terminations": ["Eu, with 2 P at 1.06 Å beneath it as cut", "2 P, with Ni at 1.23 Å beneath it as cut"]}, "method": {"name": "r²SCAN on a slab", "program": "dft", "known_error": "In our r²SCAN tests on four faces of Fe and Ni, work functions were 0.25 to 1.0 eV too low, and Fe's mean surface energy matched measurement; other magnets' are untested."}, "notes": ["The slab was started in the crystal's magnetic order, and no other was tried at the face.", "The surface stress is rough: in our test on one face of a metal, it went from 0.8 to 1.9 N/m with the mesh and the thickness.", "The moments are sizes, for each element's outermost atoms, however deep those lie. Each is within a sphere whose radius is about 0.4 of its atom's shortest bond, so a change in that bond at the face changes the value by that alone.", "The cut breaks 16.6 Eu–P (3.08 Å), 8.3 Eu–Ni (3.45 Å) and 8.3 P–P (2.21 Å) bonds per nm², for the two new faces together.", "The slab's two sides differ, so its energy and stress are their means, and any pair of numbers is in the order of the terminations.", "The slab is bare and stoichiometric. A learned potential (PET-OMat) chose its cut and starting positions, from which r²SCAN relaxed it, with its middle held. A reconstruction may have been missed, and no other thickness was tried.", "The remaining notes are on the crystal's structure and ground state.", "r²SCAN puts Eu's filled 4f levels too high, which narrows the gap of a compound of divalent Eu or closes it, and its volume can be 5% too small.", "r²SCAN can choose the wrong magnetic order in a metal."], "caution": "The crystal's structure or ground state is in some doubt; see the notes after the results.", "structure": {"origin_choice": 2, "cell": {"a": 5.163, "b": 9.336, "c": 18.961}, "sites": [["Eu", "8a", 0.125, 0.125, 0.125], ["Ni", "16g", 0.125, 0.125, 0.5042], ["P", "32h", 0.064, 0.317, 0.569]], "relaxed_in": "r²SCAN", "starting_structure": "a calculated one from the Open Quantum Materials Database", "slab": {"atoms": 56, "thickness_A": 19.0, "surface_cell": {"a": 5.33, "b": 9.04, "gamma": 92.1}}}, "values": {"mean_surface_energy_J_per_m2": 0.97, "work_function_eV": [2.74, 5.28], "mean_tensile_surface_stress_averaged_over_directions_N_per_m": -1.0, "outer_atoms_move_out_from_slab_middle_A": [{"Eu": -0.59}, {"P": -0.21}], "moment_within_spheres_of_topmost_atoms_μB": [{"Eu": 6.73}, {"Eu": 6.71}], "their_moment_within_spheres_in_the_crystal_μB": [{"Eu": 6.74}, {"Eu": 6.74}]}, "ground_state": {"method": "r²SCAN", "program": "dft", "energy_above_hull_meV_per_atom": 0, "magnetic_order": "antiferromagnetic", "kind_of_order_is_decided_in_this_method": false}, "notes_on_the_results": {"notes": ["Another cut of this face gives 0.92 J/m², as the mean of its two sides.", "The remaining notes are on the crystal's structure and ground state.", "The magnetic order is undecided, since the lowest states are too close to rank with confidence."]}, "run_times": {"this_property": ["The learned potential PET-OMat, first guess at the structure, which DFT may not use (28 atoms): 9 s on 4 vCPUs (AMD EPYC).", "The learned potential PET-OMat, screening and relaxations of candidate slabs, 5 runs: from 68 s (at most 96 atoms, 1 face) to 2.7 min (at most 96 atoms, 8 faces) on 16 vCPUs, summing to 9.9 min.", "r²SCAN relaxation in a fixed cell, 4 runs (spin-polarised, cell with vacuum, 5 steps): from 4.5 min to 7.7 min (both of those: 56 atoms, 28 k-points) on 16 vCPUs (AMD EPYC), summing to 22 min.", "r²SCAN single point, 7 runs (spin-polarised): from 3.2 min (28 atoms, 462 k-points) to 7.2 min (56 atoms, 66 k-points, cell with vacuum) on 16 vCPUs (AMD EPYC), summing to 38 min.", "Together these used 19 vCPU-hours.", "These runs were for 4 cuts of its faces together."]}}